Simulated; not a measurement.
{"formula": "CuCd(AsO4)(OH)", "space_group": "Pnma", "property": "relaxed structure and formation energy", "method": {"name": "r²SCAN", "program": "dft", "known_error": "On oxides and halides in our tests, it missed measured formation enthalpies by 0.07 eV per atom and volumes by 1% on average. Its competing phases and elements may have used any of our builds. Put on one zero, their energies agreed within 0.13 meV per atom in nine of ten, but about one magnetic run in fifty ended in another state."}, "notes": ["The hull is built from a list of measured and predicted phases of these elements, in the same method. Most of those were relaxed by a learned potential and then loosely by DFT, which in a few left the potential's cell as it was.", "In our tests the cohesive energies of 22 transition metals missed by 0.4 eV per atom on average, and a compound carries its elements' errors in proportion.", "A label such as O1 counts that element's sites, in the structure's order.", "Our list of phases has no other structure of this formula, so none was compared.", "Its gap is called direct or indirect in the zone of the magnetic cell, which is twice as large as the crystal's primitive cell and folds its bands.", "r²SCAN can choose the wrong magnetic order, or give one to a crystal that really has none."], "caution": "Some of these results are doubtful; see the notes after them.", "values": {"formation_energy_eV_per_atom": -1.225, "energy_above_hull_meV_per_atom": 0, "cohesive_energy_eV_per_atom": 3.93, "band_gap_eV": 1.26, "gap_is_direct": true, "least_direct_gap_eV": 1.26, "density_g_per_cm3": 5.57, "volume_Å3_per_atom": 11.0, "magnetic_order": "antiferromagnetic", "kind_of_order_is_decided_in_this_method": true, "net_moment_μB_per_formula_unit": 0.0, "dimensions_of_bonding": 3, "is_polar": false, "nearest_neighbours_Å": {"H–O": 0.99, "As–O": 1.68, "Cu–O": 1.89, "Cd–O": 2.25}, "neighbours": {"Cu": "6 O (2 at 1.89, 2 at 2.03 and 2 at 2.36 Å) [CuO₆ octahedron, uneven bonds, angles 82 to 98°]", "Cd": "7 O at 2.25 to 2.55 Å", "H": "1 O at 0.99 Å, facing 1 O at 1.61 Å (O–H···O 177°)", "As": "4 O (1 at 1.68, 2 at 1.69 and 1 at 1.73 Å) [AsO₄ tetrahedron, angles 100 to 113°]", "O1": "1 H at 0.99 Å, 2 Cu at 1.89 Å (Cu–O–Cu 102°) and 1 Cd at 2.25 Å", "O2": "1 As at 1.73 Å, 2 Cu at 2.03 Å and 1 Cd at 2.55 Å", "O3": "1 H at 1.61 Å (bonded to another atom), 1 As at 1.68 Å and 1 Cd at 2.29 Å (As–O–Cd 103°)", "O4": "1 As at 1.69 Å, 1 Cu at 2.36 Å and 2 Cd at 2.46 and 2.49 Å"}, "shortest_distances_of_other_pairs_Å": {"Cu–Cu": 2.94, "Cu–Cd": 3.36, "Cd–Cd": 3.89}, "lowest_mixture_of_other_formulas": [{"formula": "Cd2As2O7", "space_group": "P-1", "share_of_atoms": 0.611, "formation_energy_eV_per_atom": -1.427, "structure_is_by_analogy": true}, {"formula": "CuO", "space_group": "C2/c", "share_of_atoms": 0.222, "formation_energy_eV_per_atom": -0.771, "structure_is_from": "the Materials Project"}, {"formula": "H2O", "space_group": "Cmc2_1", "share_of_atoms": 0.167, "formation_energy_eV_per_atom": -1.045, "structure_is_from": "the Materials Project"}], "energy_above_that_mixture_meV_per_atom": -7}, "structure": {"cell": {"a": 7.394, "b": 5.876, "c": 9.113}, "sites": [["Cu", "4a", 0, 0, 0], ["Cd", "4c", 0.1237, 0.25, 0.3162], ["H", "4c", 0.2608, 0.25, 0.0275], ["As", "4c", 0.1307, 0.25, 0.659], ["O", "4c", 0.1372, 0.25, 0.0695], ["O", "4c", 0.3193, 0.25, 0.5462], ["O", "4c", 0.4655, 0.25, 0.9681], ["O", "8d", 0.1247, 0.0105, 0.762]], "relaxed_in": "r²SCAN", "before_relaxation": {"source": "a measured one from the Crystallography Open Database", "space_group": "Pnma", "cell": {"a": 7.415, "b": 5.89, "c": 9.016}, "sites": [["Cu", "4a", 0, 0, 0], ["Cd", "4c", 0.1223, 0.25, 0.3178], ["H", "4c", 0.224, 0.25, 0.044], ["As", "4c", 0.13, 0.25, 0.6622], ["O", "4c", 0.1358, 0.25, 0.0714], ["O", "4c", 0.3169, 0.25, 0.55], ["O", "4c", 0.4645, 0.25, 0.9642], ["O", "8d", 0.1241, 0.0113, 0.7653]]}}, "measured": ["Measured at an unlisted temperature: a = 7.415 Å, b = 5.890 Å and c = 9.016 Å (Effenberger, Zeitschrift für Kristallographie 19, 85, 2002; COD 9015230). The relaxed volume is 0.6% larger. In the measured cell, the relaxed fractional coordinates put every atom but H within 0.04 Å of its measured place, and every H within 0.32 Å. A measured place of H is often rough, above all where it was found with X-rays, which hardly see H and put it too near the atom that it is bonded to."], "notes_on_the_results": {"notes": ["DFT reaches this structure both by itself and after a learned potential has taken the relaxation's first steps. No distortion of lower symmetry was looked for, except any that an order of spins or orbitals brings, so the crystal may be unstable against one.", "Through its 6 O, Cu shares edges with 2 Cu and 4 Cd, and corners with 4 As. Through its 7 O, Cd shares edges with 4 Cu, 2 Cd and 1 As, and corners with 4 As. Through its 4 O, As shares an edge with 1 Cd, and corners with 4 Cu and 4 Cd.", "The formation energy is relative to fcc Cu, hcp Cd, H₂ molecules, black As (not its usual form) and O₂ molecules.", "The Cd₂As₂O₇ in the mixture lies 7 meV per atom below a measured form, which is in space group C2/m (COD 2200093).", "The relaxed crystal is itself among the listed phases, one from the Materials Project, and the Materials Project or the COD lists a sample in its space group.", "Without a U, the gap in r²SCAN of a compound with moments on an open d shell can be several times too narrow."]}, "run_times": {"relaxation_and_ground_state": ["The learned potential PET-MAD, first guess at the structure, which DFT may not use (36 atoms): 19 s on 4 vCPUs (AMD EPYC).", "r²SCAN single point, 4 runs (36 atoms, 24 k-points): from 11 s (light settings) to 40 s (spin-polarised) on 4 vCPUs (AMD EPYC), summing to 1.8 min.", "r²SCAN single point, 20 runs (spin-polarised): from 10 s (36 atoms, 24 k-points, light settings) to 65 s (36 atoms, 96 k-points) on 16 vCPUs (AMD EPYC), summing to 8.1 min.", "r²SCAN relaxation, 4 runs (spin-polarised): from 30 s (36 atoms, 24 k-points, 7 steps) to 45 s (72 atoms, 16 k-points, 6 steps) on 16 vCPUs (AMD EPYC), summing to 2.4 min.", "r²SCAN single point with band energies, 2 runs (72 atoms, 48 k-points, spin-polarised): 62 s (bands at 4 k-points) and 2.3 min (bands at 40 k-points) on 16 vCPUs (AMD EPYC).", "Together these used 3.8 vCPU-hours."]}}